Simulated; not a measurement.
{"formula": "CaYAsS", "space_group": "R3m", "property": "Bader charges", "method": {"name": "r²SCAN, with Bader's analysis of the density", "program": "our DFT code", "known_error": "In our tests on over 100 crystals, our DFT code's and VASP's mean charges of an element differed by 0.01 e in the median, and by about 0.3 e at most, in perchlorates, where our DFT code's match a calculation with all the electrons."}, "notes": ["A Bader charge is not an oxidation state: in a salt it's usually smaller, and in an alloy it also counts how the atoms share the space.", "Our own script averages the atoms' charges, and gives any maximum of the density on a bond between two like atoms of a non-metal or metalloid to those atoms."], "values": {"mean_charges_e": {"Ca": 1.47, "Y": 1.9, "As": -1.86, "S": -1.51}, "mean_basin_volumes_Å3": {"Ca": 13.8, "Y": 15.3, "As": 35.8, "S": 32.2}}, "structure": {"cell": {"a": 4.091, "c": 20.085}, "sites": [["Ca", "3a", 0, 0, 0], ["Y", "3a", 0, 0, 0.4978], ["As", "3a", 0, 0, 0.7533], ["S", "3a", 0, 0, 0.2468]], "relaxed_in": "r²SCAN", "starting_structure": "a calculated one from the Alexandria database"}, "ground_state": {"method": "r²SCAN", "program": "our DFT code", "energy_above_hull_meV_per_atom": 86, "magnetic_order": "none"}, "notes_on_the_results": {"notes": ["The remaining notes are on the crystal's structure and ground state.", "At its size, the gap in r²SCAN is typically 20 to 40% too narrow, by our tests, and can be under half the real one."]}, "run_times": {"this_property": ["Our DFT code, r²SCAN single point with Bader charges (4 atoms, 500 k-points): 10 s on 4 vCPUs (AMD EPYC)."]}}